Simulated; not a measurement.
{"formula": "Ba3PbTa2O9", "space_group": "P-3m1", "property": "orbital make-up of the electronic states", "method": {"name": "r²SCAN, with Löwdin's projections of the states", "program": "our DFT code", "known_error": "In our tests on 61 crystals, our DFT code and VASP agreed within 0.05 eV on a centre and 1 point on a share nine times in ten, but another choice of orbitals often changes a share by 10 to 60% of itself, and typically moves a centre by 0.1 eV, or by 0.3 for an early metal's d and 0.7 for a metal's p."}, "notes": ["Our DFT code projects the states on free atoms' orbitals, made orthogonal by Löwdin's method, and our own script averages over energy, so counts and shares are approximate.", "A shell's centre is the mean energy of the middle 80% of its filled states, over all its element's atoms, and its marks are the means around their 10% and 90% points. Its count includes its share of the bonds, so a formally empty shell has one too.", "What a shell has below the lowest energy that is counted, as in the 2s bands of N, O and F, is left out, so its count can be short.", "Energies are from the valence-band top, and states are counted down to −12 eV, or −17 for Ba 5p and Pb 6s. A shell may have gaps between its marks, so its centre is a mean and needn't be a level. Weight in a distant band can pull a mark far out, and the centre too.", "The shares of the highest filled and the lowest empty state are means over any states that are degenerate with them. Those within 0.3 eV can differ, since a flatter band nearby can outweigh that state.", "The rest of the states lies in shells that aren't named, such as most elements' outer s, or in no orbital, as between the atoms. Most metals' empty p shells aren't projected on, so their neighbours' counts and shares take in part of that weight.", "The empty d shell of Ba is projected on for the shares, and not for the counts.", "The d shell of Ba is wide enough to take in part of the neighbours' states, so its weight in the filled states can be too high.", "These states are calculated without spin–orbit coupling, which would split Ba 5p, Pb 6p and Ta 5d.", "The remaining notes are on the crystal's structure and ground state.", "The gap in r²SCAN is typically 20 to 30% too narrow, by our tests.", "With spin–orbit coupling a gap in r²SCAN is usually too narrow, so it needn't be nearer the real one than the gap without."], "values": {"filled_shells": {"Ba 5p": {"electrons_per_atom": 5.9, "centre_eV": -12.12, "lower_mark_eV": -12.5, "upper_mark_eV": -11.1}, "Pb 6s": {"electrons_per_atom": 1.8, "centre_eV": -5.6, "lower_mark_eV": -7.9, "upper_mark_eV": -0.5}, "Pb 6p": {"electrons_per_atom": 0.9, "centre_eV": -4.27, "lower_mark_eV": -5.5, "upper_mark_eV": -2.4}, "Ta 5d": {"electrons_per_atom": 2.4, "centre_eV": -4.38, "lower_mark_eV": -5.4, "upper_mark_eV": -3.2}, "O 2p": {"electrons_per_atom": 5.0, "centre_eV": -3.0, "lower_mark_eV": -5.0, "upper_mark_eV": -1.6}}, "shares_within_0.3_eV_of_the_valence_band_top_percent": {"O 2p": 64, "Pb 6s": 26, "Ta 5d": 3, "Ba 5d": 1, "the rest": 6}, "shares_within_0.3_eV_of_the_conduction_band_bottom_percent": {"Ta 5d": 47, "Ba 5d": 18, "Pb 6p": 14, "O 2p": 12, "the rest": 9}, "shares_of_the_highest_filled_state_percent": {"O 2p": 68, "Pb 6s": 26, "Ta 5d": 1, "the rest": 5}, "shares_of_the_lowest_empty_state_percent": {"Ta 5d": 68, "Ba 5d": 13, "O 2p": 12, "the rest": 7}}, "structure": {"cell": {"a": 5.935, "c": 7.794}, "sites": [["Ba", "1a", 0, 0, 0], ["Ba", "2d", "1/3", "2/3", 0.2984], ["Pb", "1b", 0, 0, 0.5], ["Ta", "2d", "1/3", "2/3", 0.8385], ["O", "3e", 0.5, 0, 0], ["O", "6i", 0.1763, 0.8237, 0.7101]], "relaxed_in": "r²SCAN", "starting_structure": "a calculated one from the Alexandria database"}, "ground_state": {"method": "r²SCAN", "program": "our DFT code", "energy_above_hull_meV_per_atom": 50, "magnetic_order": "none"}, "notes_on_the_results": {"notes": ["The highest energy at which Ba 5p holds most of the states is −11.43 eV, and the next band begins 3.45 eV above that."]}, "run_times": {"this_property": ["Our DFT code, r²SCAN single point with density of states, 2 runs (15 atoms, 100 k-points, 847-point k-mesh for the density of states): 32 to 68 s each on 16 vCPUs (Intel Xeon).", "Of these, the runs added for the analysis of the shells (methods run: r²SCAN) used 8.5 vCPU-minutes.", "Of these, the runs added for the analysis of the band edges (methods run: r²SCAN) used 18 vCPU-minutes.", "A calculation may also rest on runs that weren't added for it."]}}